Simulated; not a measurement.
{"formula": "Ca2MnP2", "space_group": "Ibam", "property": "magnetic ordering temperature, exchange couplings and magnons", "method": {"name": "r²SCAN linear response, with a classical Monte Carlo", "program": "The DFT code and UppASD 6.0.2"}, "notes": ["The spins are turned slightly, with all the electrons free to relax, and the energy is mapped on E = −Σ J e·e over pairs of unit vectors, so a positive J favours parallel spins.", "The Curie–Weiss temperature is much rougher than an ordering temperature, and can have the wrong sign where couplings compete.", "A coupling's neighbours are the number of such pairs that an atom of its first site has, on average.", "With the same couplings, quantum spins S would have mean-field and Curie–Weiss temperatures (S + 1)/S times as large as these classical ones.", "The remaining notes are on the crystal's structure and ground state.", "r²SCAN can choose the wrong magnetic order, or give one to a crystal that really has none."], "caution": "Some of these results are doubtful; see the notes after them.", "structure": {"cell": {"a": 6.435, "b": 11.781, "c": 5.842}, "sites": [["Ca", "8j", 0.1761, 0.3571, 0], ["Mn", "4a", 0, 0, 0.25], ["P", "8j", 0.2218, 0.1121, 0]], "relaxed_in": "r²SCAN", "starting_structure": "a calculated one from the Alexandria database"}, "values": {"neel_temperature_K": null, "mean_field_temperature_K": 976, "curie_weiss_temperature_K": -1070, "model_keeps_the_order": true, "magnon_bandwidth_meV": 106, "fastest_magnon_speed_km_per_s": 48, "mean_spins_with_what_they_induce_μB": {"Mn": 4.61}, "chief_couplings": [{"pair": "Mn–Mn", "distance_Å": 2.92, "neighbours": 2, "spins": "opposed", "J_meV": -128.3}, {"pair": "Mn–Mn", "distance_Å": 5.84, "neighbours": 2, "spins": "parallel", "J_meV": -4.5}, {"pair": "Mn–Mn", "distance_Å": 6.43, "neighbours": 2, "spins": "opposed", "J_meV": -2.2}, {"pair": "Mn–Mn", "distance_Å": 8.9, "neighbours": 4, "spins": "half opposed", "J_meV": -0.7}, {"pair": "Mn–Mn", "distance_Å": 8.9, "neighbours": 4, "spins": "half opposed", "J_meV": 0.0}]}, "ground_state": {"method": "r²SCAN", "program": "dft", "energy_above_hull_meV_per_atom": 0, "magnetic_order": "antiferromagnetic"}, "notes_on_the_results": {"notes": ["In this calculation it is an insulator.", "All of one atom's couplings add up to: Mn +252 meV. In such a sum each counts as positive where it favours this order. The model fades them out between 7 and 14 Å, and each sum is of the faded ones, though the chief couplings are given whole. In the model, parallel spins lie 265 meV per spin above this order, with the structure held.", "This order isn't quite stable in the model, but cooling it in UppASD finds nothing that is lower by a thousandth of its energy.", "In a classical Monte Carlo (UppASD) it orders at 138 K, against 976 K in mean field. Its couplings of over a twentieth of the strongest join the spins only into chains. The Monte Carlo's figure then rests on what little holds the order together, and on the shape of the sample that was simulated, so it isn't given as a value. Whether and where the real crystal orders would also depend on quantum fluctuations and on the anisotropy, which is left out.", "The magnons are from linear spin-wave theory without anisotropy. The long waves' speed in the slowest direction couldn't be settled.", "The response is on a k-mesh of 60 points, with a smearing of 0.05 eV.", "For Cr, Mn, Fe and Ni, r²SCAN's couplings are usually too strong (judging by Alaei et al., arXiv:2504.15764). Classical spins order too low, which partly hides that in the temperature.", "The remaining notes are on the crystal's structure and ground state.", "Without a U, the gap in r²SCAN of a compound with moments on an open d shell can be several times too narrow."]}, "run_times": {"this_property": ["r²SCAN single point (20 atoms, 50 k-points, spin-polarised, light settings): 14 s on 16 vCPUs (AMD EPYC).", "r²SCAN single point with exchange couplings (20 atoms, 60 k-points, spin-polarised): 5.9 min on 16 vCPUs (Intel Xeon).", "UppASD, classical Heisenberg Monte Carlo temperature scan with the model's ground state and spin waves (4 spins and 220 couplings per cell, supercells of some thousands of spins): 86 s on 2 vCPUs (AMD EPYC).", "Together these used 1.7 vCPU-hours."]}}